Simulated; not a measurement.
{"formula": "MgSnO3", "space_group": "R-3", "property": "doping limits", "method": {"name": "r²SCAN supercells of the charged native defects, at one k-point, corrected for their size, and set against HSE06's band edges", "program": "VASP 6.6.1, with our DFT code for the band edges and the permittivity, and pydefect 0.10.1 for the correction", "known_error": "Where two crystals' limits differed by 0.75 eV or more, the one with the lower value had reached the higher measured carrier density in 26 of 26 p-type pairs, mostly against three oxides, and 36 of 47 n-type ones, and in wide gaps the limits can be too hopeful by 0.7 eV or more."}, "notes": ["The limits are from vacancies of Mg, Sn and O; interstitial Mg, Sn and O; the antisites O on Mg, O on Sn, Mg on O, Sn on O, Sn on Mg and Mg on Sn. Net charges are in brackets, with any spin. With its electrons paired, each is taken at its usual charges, or, if it has none, at growing charges of both signs, up to one that is too great for it, and beyond 4 only as far as its ions' full charges lead. Unpaired electrons are tried where one of those states has a level for them. A listed state needn't be the defect's stable one anywhere in the gap, and at a high charge may include carriers that the host traps beside it. The supercell has 80 atoms, and its images lie 10.5 Å apart. There, at one mean-value k-point, away from Γ, VASP relaxed 82 defect structures with PBEsol, and then, with r²SCAN, each defect's best at each charge that it held. A relaxation stops, often at its first step in the second functional, once it is predicted to gain under 4 meV more in the first or 8 meV in the second, and that gain is counted. One that runs out of steps may have up to 50 meV left. The size correction (after Kumagai and Oba) uses a static permittivity of 9.7 to 10.4 by axis.", "A limit is the Fermi level at which the first of these native defects costs nothing, and says nothing of whether a dopant dissolves or is shallow.", "The remaining notes are on the crystal's structure and ground state.", "The gap in r²SCAN is typically 20 to 30% too narrow, by our tests."], "caution": "Some of these results are doubtful; see the notes after them.", "values": {"host_band_gap_eV": 4.51, "p_type_limit_above_valence_band_eV": 2.02, "n_type_limit_below_conduction_band_eV": 0.06, "growth_for_these_limits": "the best for each doping"}, "structure": {"cell": {"a": 5.265, "c": 14.102}, "sites": [["Mg", "6c", 0, 0, 0.1435], ["Sn", "6c", 0, 0, 0.3523], ["O", "18f", 0.0056, 0.3031, 0.2512]], "relaxed_in": "r²SCAN", "starting_structure": "a calculated one from the Materials Project"}, "ground_state": {"method": "r²SCAN", "program": "our DFT code", "energy_above_hull_meV_per_atom": 9, "magnetic_order": "none"}, "notes_on_the_results": {"notes": ["Aligned by the mean electrostatic potential, HSE06's valence-band top lies 0.79 eV below r²SCAN's, and its conduction-band bottom 0.18 eV above r²SCAN's, whose gap is 3.54 eV with the supercell's settings. These values leave out spin–orbit coupling, which hardly changes the ground state's gap. The chemical potentials are bounded by the crystal's competing phases, calculated in our DFT code with r²SCAN at 0 K, and by O₂ at 1000 K and 1 bar, with free energies from CODATA and the NIST-JANAF tables. Any lower form of its own formula is ignored. These energies put the crystal 9 meV per atom above its competing phases of other formulas, which is within the functional's error, so it is taken as level with them, which narrows the chemical potentials' range or fixes them.", "p-type limit: 2.02 eV, counted from the valence-band top into the gap. With the Fermi level there, Sn on Mg (2+) costs nothing. This is with chemical potentials, counted from the elements at 0 K, of −4.88 eV for Mg, −3.41 eV for Sn and −1.10 eV for O, in equilibrium with O₂ gas at 1000 K and 1 bar, solid SnO₂ from the Materials Project and solid Mg₂SnO₄ from Alexandria. The limit depends on how stable solid Mg₂SnO₄ really is, for which only a predicted structure was used.", "In that growth, with the Fermi level at the valence-band top, the formation energies, in the order in which the donors would pin it, are −4.04 eV for Sn on Mg (2+), −2.03 eV for interstitial Mg (2+), −1.70 eV for the O vacancy (2+), −2.57 eV for interstitial Sn (4+), −1.78 eV for Mg on O (4+), −0.52 eV for Sn on O (6+), −0.05 eV for Mg on O (3+, spin 1/2), −0.08 eV for Sn on O (5+, spin 1/2), 0.13 eV for Sn on O (4+), 0.95 eV for interstitial Sn (3+, spin 1/2), 0.32 eV for Sn on Mg (+, spin 1/2), 0.74 eV for the O vacancy (+, spin 1/2), 2.59 eV for Sn on O (3+, spin 1/2), 1.88 eV for Mg on O (2+), 3.35 eV for interstitial Sn (2+), 5.48 eV for O on Sn (3+, spin 5/2), 4.67 eV for O on Mg (2+, spin 1), 5.36 eV for Sn on O (2+), 5.85 eV for O on Sn (2+, spin 2), 5.27 eV for O on Mg (+, spin 1/2), 6.84 eV for O on Sn (+, spin 1/2) and 9.27 eV for Sn on O (+, spin 1/2). For a lower form of Sn on O (6+) there is only a rough estimate from PBEsol, by which it would pin the Fermi level later. Sn on Mg (2+) has 6 O at 2.04 to 2.14 Å, where Mg had 6 O at 2.06 to 2.19 Å.", "n-type limit: 0.06 eV, counted from the conduction-band bottom into the gap. With the Fermi level there, Mg on Sn (2−) costs nothing. The mean of this limit and that from DD-RSH-CAM's edge is too near zero to tell whether n-type doping is hindered. This is with chemical potentials, counted from the elements at 0 K, of −3.18 eV for Mg, 0.00 eV for Sn and −2.80 eV for O, in equilibrium with elemental Sn, solid SnO₂ from the Materials Project and solid Mg₂SnO₄ from Alexandria. The limit depends on how stable solid Mg₂SnO₄ really is, for which only a predicted structure was used.", "In that growth, with the Fermi level at the conduction-band bottom, the formation energies, in the order in which the acceptors would pin it, are −0.13 eV for Mg on Sn (2−), 1.18 eV for the Mg vacancy (2−), 3.88 eV for the Sn vacancy (4−), 5.67 eV for O on Mg (4−), 2.88 eV for interstitial O (2−), 4.87 eV for the Sn vacancy (3−, spin 1/2), 9.76 eV for O on Sn (6−), 9.03 eV for O on Sn (5−, spin 1/2), 6.19 eV for O on Mg (3−, spin 1/2), 8.69 eV for O on Sn (4−), 2.61 eV for Mg on Sn (−, spin 1/2), 8.14 eV for O on Sn (3−, spin 1/2), 12.21 eV for Sn on O (4−), 6.52 eV for O on Mg (2−), 10.57 eV for Sn on O (3−, spin 1/2), 3.93 eV for the Mg vacancy (−, spin 1/2), 4.15 eV for interstitial O (−, spin 1/2), 9.08 eV for Sn on O (2−), 9.18 eV for O on Sn (2−), 7.53 eV for O on Mg (−, spin 1/2), 8.40 eV for Sn on O (−, spin 1/2) and 10.98 eV for O on Sn (−, spin 1/2). Where a defect costs more at a greater charge, by these energies it never takes that charge with the Fermi level in the gap. Mg on Sn (2−) has 6 O at 2.04 to 2.19 Å, where Sn had 6 O at 2.03 to 2.13 Å.", "HSE06 often falls short in a gap this wide. DD-RSH-CAM, a hybrid whose exact exchange follows the crystal's screening in r²SCAN, puts the band edges 6.0 eV apart, by our DFT code and without spin–orbit coupling. In oxides that is often 0.5 eV or more too wide. With its edges in place of HSE06's, the same defects would give a p-type limit of 3.18 eV and an n-type limit of 0.42 eV. In our tests on four oxides and nitrides, published n-type limits lay within about 0.2 eV of DD-RSH-CAM's, and three p-type ones between the two hybrids'.", "O on Mg (4+), O on Mg (3+) and O on Sn (4+) are left out, since each doesn't hold that charge here, and takes electrons from the valence band or from distant atoms. Mg on O (2−) and Mg on O (−) are left out, since each doesn't hold that charge here, and gives electrons to the conduction band or to distant atoms. Whether a defect holds a charge was tested only in PBEsol or r²SCAN, so a state that is left out might be held with the Fermi level between r²SCAN's band edge and HSE06's. The n-type limit lies beyond r²SCAN's own band edge, so such a state could pin the Fermi level sooner. A hole or an electron in a wide orbital that is made of a band's own states is taken to move with that band's edge from r²SCAN to HSE06. The formation energies above include that change, which is 0.18 eV for Sn on Mg (+, spin 1/2)."]}, "run_times": {"this_property": ["Our DFT code, r²SCAN single point (10 atoms, 98 k-points): 7 s on 4 vCPUs (Intel Xeon Platinum 8259CL).", "Our DFT code, HSE06 single point with band energies (10 atoms, 4×4×4 k-mesh, bands at 2 k-points): 11 s on 16 vCPUs (AMD EPYC).", "Our DFT code, r²SCAN single point with band energies (10 atoms, 196 k-points, bands at 4 k-points): 7 s on 4 vCPUs (Intel Xeon Platinum 8488C).", "Our DFT code, r²SCAN DFPT Γ-point phonons, permittivity and Born charges with their ground state (10 atoms, 98 k-points, further k-points of its own for the field's response): 9 s on 16 vCPUs (AMD EPYC).", "pydefect, finite-size charge corrections, 133 runs: 2 to 3 s each on 4 vCPUs (AMD EPYC), summing to 6.0 min.", "Our DFT code, r²SCAN DFPT permittivity and Born charges with their ground state (10 atoms, 98 k-points, further k-points of its own for the field's response): 9 s on 16 vCPUs (AMD EPYC).", "Our DFT code, RPA@r²SCAN dielectric matrix at one q-point with its ground state (10 atoms, 4 k-points, 1,013 empty bands, 150 eV screening cutoff): 3 s on 16 vCPUs (AMD EPYC).", "Our DFT code, DD-RSH-CAM single point (10 atoms, 4×4×4 k-mesh): 9 s on 16 vCPUs (AMD EPYC).", "Our DFT code, DD-RSH-CAM's screened stand-in single point with band energies (10 atoms, 4×4×4 k-mesh, bands at 2 k-points): 20 s on 16 vCPUs (Intel Xeon).", "Its runs, timed or not, include those on the perfect crystal, and any on an element, but not those behind its hull of competing phases."]}}